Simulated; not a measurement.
{"formula": "VFe3Si4", "space_group": "R3", "property": "Bader charges", "method": {"name": "r²SCAN, with Bader's analysis of the density", "program": "our DFT code", "known_error": "In our tests on over 100 crystals, our DFT code's and VASP's mean charges of an element differed by 0.01 e in the median, and by about 0.3 e at most, in perchlorates, where our DFT code's match a calculation with all the electrons."}, "notes": ["Sites are numbered by element in the order of the structure's list, and are given only where an element's atoms differ by 0.05 e or more.", "A Bader charge is not an oxidation state: in a salt it's usually smaller, and in an alloy it also counts how the atoms share the space.", "Our own script averages the atoms' charges, and gives any maximum of the density on a bond between two like atoms of a non-metal or metalloid to those atoms.", "Electrons between the atoms, as in an electride, count as an atom's unless the density has a maximum there.", "The remaining notes are on the crystal's structure and ground state.", "r²SCAN puts the magnetic metals Cr, Fe and Co too low in energy beside many of their compounds, so one that has been made can seem unstable, most of all where that element is among its competing phases.", "A non-collinear magnetic order, of which none was calculated, may be lower.", "r²SCAN can give a metal moments that are too large, or that the real one lacks, and can choose the wrong order."], "caution": "The crystal's structure or ground state is in some doubt; see the notes after the results.", "structure": {"cell": {"a": 6.379, "c": 7.888}, "sites": [["V", "3a", 0, 0, 0], ["Fe", "9b", 0.018, 0.267, 0.4849], ["Si", "3a", 0, 0, 0.6985], ["Si", "9b", 0.1036, 0.6977, 0.9208]], "relaxed_in": "r²SCAN", "starting_structure": "a calculated one from the Alexandria database"}, "values": {"mean_charges_e": {"V": 0.9, "Fe": -0.22, "Si": -0.06}, "charges_of_unlike_sites_e": {"Si1": 0.03, "Si2": -0.09}, "mean_basin_volumes_Å3": {"V": 9.3, "Fe": 11.3, "Si": 12.4}}, "ground_state": {"method": "r²SCAN", "program": "our DFT code", "energy_above_hull_meV_per_atom": 74, "magnetic_order": "antiferromagnetic"}, "notes_on_the_results": {"notes": ["The remaining notes are on the crystal's structure and ground state.", "In its magnetic order, a distortion strains the crystal by up to 0.6% and shifts atoms by up to 0.03 Å, which is averaged out in the structure that is given."]}, "run_times": {"this_property": ["Our DFT code, r²SCAN single point with Bader charges (16 atoms, 512 k-points, spin-polarised): 2.2 min on 16 vCPUs (AMD EPYC)."]}}